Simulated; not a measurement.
{"formula": "Cs3B6H12Se4Br", "space_group": "P6_3mc", "property": "point defect", "of": {"defect": "Br vacancy"}, "method": {"name": "DD-RSH-CAM supercell at one k-point, with the atoms held where r²SCAN left them after a search in PBEsol, and corrected for its size", "program": "VASP 6.6.1, with our DFT code for the band gap and the permittivities, and pydefect 0.10.1 for the correction", "known_error": "Seven anion vacancies' levels were 0.2 eV from measured ones on average."}, "notes": ["Charges from +1 to −1 were calculated, in a supercell of 104 atoms whose images lie 10.7 Å apart. There, at one mean-value k-point, away from Γ, VASP relaxed six defect structures with PBEsol, and then, with r²SCAN, the best at each charge that the defect held. A relaxation stops, often at its first step in the second functional, once it is predicted to gain under 4 meV more in the first or 8 meV in the second, and that gain is counted. One that runs out of steps may have up to 50 meV left. The size correction (after Kumagai and Oba) uses a static permittivity of 5.4 to 5.9 by axis.", "The remaining notes are on the crystal's structure and ground state.", "The gap in r²SCAN is typically 20 to 30% too narrow, by our tests."], "caution": "Some of these results are doubtful; see the notes after them.", "values": {"host_band_gap_eV": 7.14, "stable_charges": [1, 0], "further_charges_may_be_stable": true, "transition_levels": [{"charges": "+1/0", "above_valence_band_eV": 5.22, "below_conduction_band_eV": 1.91}]}, "structure": {"cell": {"a": 10.721, "c": 8.887}, "sites": [["Cs", "6c", 0.1558, 0.8442, 0], ["B", "6c", 0.2308, 0.7692, 0.3657], ["B", "6c", 0.4363, 0.5637, 0.6689], ["H", "6c", 0.4338, 0.5662, 0.8046], ["H", "6c", 0.4963, 0.5037, 0.6174], ["H", "12d", 0.1076, 0.4044, 0.3236], ["Se", "2b", "1/3", "2/3", 0.2765], ["Se", "6c", 0.2258, 0.7742, 0.5969], ["Br", "2a", 0, 0, 0.254]], "relaxed_in": "r²SCAN", "starting_structure": "a calculated one from the Materials Project"}, "ground_state": {"method": "r²SCAN", "program": "our DFT code", "energy_above_hull_meV_per_atom": 0, "magnetic_order": "none"}, "notes_on_the_results": {"notes": ["VASP then ran DD-RSH-CAM on three of the defect's structures and on the perfect cell, with the atoms held. Those are the states that were stable in r²SCAN or might become so, and the hybrid hasn't tested any other charge. The valence-band top is the perfect cell's highest level, moved by r²SCAN's step from its k-point to the true top, and the gap of 7.1 eV is DD-RSH-CAM's by our DFT code. DD-RSH-CAM's share of exact exchange falls from 100% at short range to 32% at long range, which is the inverse of the crystal's electronic permittivity, and is half way between at 0.4 Å.", "A charge of −1 isn't counted, since its last carriers may belong to the host, and stay near the defect only in so small a cell. But it may be a real state of the defect.", "As the Fermi level rises through the gap, the defect's charge seems to go from +1 to 0, then −1. (+1/0) lies 5.22 eV above the valence-band top and 1.91 eV below the conduction-band bottom. (0/−1) isn't settled, and came out 6.39 eV above the valence-band top and 0.75 eV below the conduction-band bottom.", "Counting from the valence-band top, the study from r²SCAN's energies, in HSE06's gap of 5.6 eV, has (+1/0) at 4.18 eV. That puts (+1/0) 1.44 eV below HSE06's conduction-band bottom.", "At a charge of +1, its 6 nearest Cs (at first 3.63 to 3.67 Å away) move about 0.25 Å outwards, its 6 nearest H (at first 3.94 Å away) move by under 0.05 Å on average, its 3 nearest B (at first 4.40 Å away) move by under 0.05 Å on average, and its 3 nearest Se (at first 4.42 Å away) move by under 0.05 Å on average. At a charge of 0, with one unpaired electron and 65% of the atoms' spin on six Cs and one Se, its 6 nearest Cs (at first 3.63 to 3.67 Å away) move about 0.05 Å outwards, its 6 nearest H (at first 3.94 Å away) move by under 0.05 Å on average, its 3 nearest B (at first 4.40 Å away) move by under 0.05 Å on average, and its 3 nearest Se (at first 4.42 Å away) move by under 0.05 Å on average. At a charge of −1, its 6 nearest Cs (at first 3.63 to 3.67 Å away) move about 0.05 Å inwards, its 6 nearest H (at first 3.94 Å away) move by under 0.05 Å on average, its 3 nearest B (at first 4.40 Å away) move by under 0.05 Å on average, and its 3 nearest Se (at first 4.42 Å away) move by under 0.05 Å on average."]}, "run_times": {"this_property": ["Our DFT code, r²SCAN DFPT permittivity and Born charges with their ground state (52 atoms, 3×3×3 k-mesh, further k-points of its own for the field's response): 55 s on 16 vCPUs (AMD EPYC).", "Our DFT code, RPA@r²SCAN dielectric matrix at one q-point with its ground state (52 atoms, 1 k-point, 3,691 empty bands, 100 eV screening cutoff): 6.8 min on 16 vCPUs (Intel Xeon).", "Our DFT code, DD-RSH-CAM single point (52 atoms, 12 k-points): 2.2 min on 32 vCPUs (Intel Xeon).", "Our DFT code, DD-RSH-CAM's screened stand-in single point with band energies (52 atoms, 12 k-points, bands at 2 k-points): 5.4 min on 32 vCPUs (Intel Xeon).", "Our DFT code, r²SCAN single point (52 atoms, 3×3×3 k-mesh): 54 s on 4 vCPUs (Intel Xeon).", "Our DFT code, HSE06 single point with band energies (52 atoms, 12 k-points, bands at 2 k-points): 2.2 min on 32 vCPUs (AMD EPYC).", "Our DFT code, r²SCAN single point with band energies (52 atoms, 36 k-points, bands at 4 k-points): 12 s on 16 vCPUs (AMD EPYC).", "Our DFT code, r²SCAN DFPT Γ-point phonons, permittivity and Born charges with their ground state (52 atoms, 3×3×3 k-mesh, further k-points of its own for the field's response): 4.3 min on 16 vCPUs (Intel Xeon).", "pydefect, finite-size charge corrections, 7 runs: 2 to 3 s each on 4 vCPUs (AMD EPYC), summing to 15 s.", "Its runs, timed or not, include those on the perfect crystal, and the semilocal search for the defect's structures."]}}